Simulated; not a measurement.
{"formula": "CuSCN", "space_group": "Pbca", "property": "the band gap as a Kohn–Sham gap plus an explicit derivative discontinuity", "method": {"name": "the GLLB-SC potential, starting from the crystal as relaxed in r²SCAN", "program": "GPAW 26.7.0", "run_in": "GLLB-SC", "in_general": "Kuisma and colleagues' potential (2010) models exact exchange, and jumps when an electron is added. It runs self-consistently on the ground state's structure, in any antiferromagnetic order, without spin–orbit coupling. Against measured gaps (Tran and Blaha's list, 2017), at measured cells, ours err by 0.35 eV without bias for 29 common s–p semiconductors. They average 0.8 eV too high for 19 wide-gap insulators, and 0.9 too low for four copper(I) compounds. GPAW gives the levels and the discontinuity, and our own scripts find the band edges. Any check in JDFTx uses pseudopotentials from an atomic solver of our own, since it can't read GPAW's files."}, "structure": {"cell": {"a": 6.581, "b": 10.969, "c": 7.146}, "sites": [["Cu", "8c", 0.1411, 0.1858, 0.1534], ["C", "8c", 0.1379, 0.5755, 0.7956], ["N", "8c", 0.1186, 0.0221, 0.2336], ["S", "8c", 0.1698, 0.7149, 0.8814]], "relaxed_in": "r²SCAN", "starting_structure": "a calculated one from the Materials Project"}, "values": {"band_gap_in_GLLB-SC_in_eV": 4.04, "excess_of_the_least_direct_gap_over_the_band_gap_in_GLLB-SC_in_eV": 0.06}, "notes_on_the_results": {"notes": ["Band gap in GLLB-SC, by GPAW, on the structure that r²SCAN gave: 4.04 eV, indirect, from Γ to a point near k = (0, 0.5, 0.41). The least direct gap is 4.11 eV, at Γ. Here k is in the reciprocal axes of the conventional cell.", "The Kohn–Sham levels lie 2.96 eV apart, and the derivative discontinuity raises the empty ones by 1.08 eV.", "Band gap in r²SCAN itself, by our DFT code in the ground state: 2.59 eV, indirect, from Γ to a point near k = (0, 0.5, 0.41)."]}, "run_times": {"this_calculation": ["GPAW, GLLB-SC ground state and band-edge search (32 atoms, 24 k-points): 61 min on 16 vCPUs (AMD EPYC)."]}}